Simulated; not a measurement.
{"material": "P-62m Yb₃Si₅(10-11) on I4/mcm Fe₂B(101)", "family": "joints between two conductors", "design": {"substrate": "Fe2B", "film": "Yb3Si5", "fit": 1}, "method": "Our DFT code. r²SCAN+rVV10 with PAW at 480 eV and a dipole correction, on two stoichiometric slabs that meet at one interface, in vacuum. Each slab is about 12 Å thick. The learned potential PET-MAD, with D3, thins the strained film, relaxes each slab's far face, and searches the placings of a few stored endings. It moves a magnetic metal, and some other magnets, only as a whole, and those thin as a usual metal does. For up to three pairs of endings, DFT then relaxes up to 6 Å on each side of the interface, with the rest of the film rigid, and the same atoms of each slab alone. The values are those of the pair with the highest work of separation less the cost of its two cuts, which is the potential's less what the bare slabs gain in DFT. The crystals were relaxed once beforehand in VASP's r²SCAN+rVV10, and PET-MAD ranked their faces.", "check_against_measurements": {"summary": "The works were compared with published values for 30 pairs. The 6 pairs of solid elements, whose values rest on estimated surface energies, were 0.27 J/m² off (root mean square), but the 24 of a metal on a carbide, nitride or boride, mostly measured as liquid drops and then raised by 28% (the median by which the solid metals' calculated surface energies exceed their liquids' measured surface tensions), were 1.3 J/m² too high on average, and their differences hardly beat predicting none (1.15 against 1.26 J/m²). The work functions of 41 faces, nearly all of elements, were 0.31 eV off, and 0.11 eV too low on average. Works between other compounds, and the distance, are unchecked. About a fifth of the library was added after this comparison: most of its magnets, ordered alloys and semimetals, every crystal of over 24 atoms, and those with Pr, Nd or a noble gas.", "properties": {"work of separation": {"bar": "missed, with an error in a change of 1.18 J/m², against a bar of 0.45 and 1.44 for predicting no change", "least_change_taken_as_resolved": "1.45 J/m²"}, "contact potential": {"bar": "missed, with an error in a change of 0.41 eV, against a bar of 0.30 and 0.82 for predicting no change", "least_change_taken_as_resolved": "0.45 eV"}}}, "no_result": "The electrons did not reach self-consistency.", "run_times": ["structure search with the learned potential PET-MAD and D3 (95 atoms): 302 s on 16 vCPUs (AMD EPYC).", "a step, with no result, 3 runs: 5,407 to 7,082 s each on 16 vCPUs (AMD EPYC).", "r²SCAN+rVV10 relaxation of a slab in our DFT code (63 atoms): 119 s on 16 vCPUs (AMD EPYC).", "r²SCAN+rVV10 relaxation of a slab in our DFT code, 3 runs (32 atoms): 142 to 180 s each on 16 vCPUs (AMD EPYC).", "r²SCAN+rVV10 single point of a slab in our DFT code (63 atoms): 211 s on 16 vCPUs (AMD EPYC).", "r²SCAN+rVV10 single point of a slab in our DFT code, 3 runs (32 atoms): 89 to 103 s each on 16 vCPUs (AMD EPYC)."]}